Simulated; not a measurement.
{"material": "amorphous SnO₂ on Ge", "family": "amorphous insulators on silicon, germanium and other cubic channels", "design": {"channel": "Ge", "host": "Sn", "guest": null, "share": 0.2, "nitrogen": 0}, "what": "one periodic stack of amorphous SnO₂ and Ge(001), with two interfaces", "formula": "Sn45Ge88O106", "method": "A stack is periodic, with two abrupt interfaces on Ge(001), and has no native oxide, interlayer, hydrogen or fixed charge. The insulator has just enough extra anions to take the electrons of the faces' cut bonds. The insulator was melted and quenched between the faces by the learned potential PET-MAD, with every mass set to 25 u, under restraints that keep the channel whole, its back bonds free of anions, the anions apart and the film unpolarised. Then r²SCAN relaxed it for up to about eight steps at one k-point, with the channel's inner planes held, and lined up the two sides by the potentials at their atoms. The insulator's edges are medians over 6 cells of the glass alone, which PET-MAD quenched and r²SCAN relaxed. They are from PBE0 with 1/ε∞ of exact exchange, in one snapshot of PET-MAD's zero-point and 300 K vibrations. The channel's edges are HSE06's at r²SCAN's lattice, with the valence edge raised as spin–orbit coupling raises r²SCAN's. The code is our DFT code, but for the channel's lattice and spin–orbit shift and the glass's ε∞, which are VASP's.", "check_against_measurements": {"summary": "This method failed its check, against internal photoemission from one group on 12 channels and photoemission from seven groups on silicon. Between channels, a change in the insulator's conduction edge over the channel's valence edge was 0.68 eV off (root mean square), where 0.5 was allowed and predicting no change gives 0.70. A change of insulator was 0.69 eV off for electrons, against 0.64, and 0.87 for holes, against 0.92. Without silica, both were about twice as far off as predicting no change. Against internal photoemission, the conduction edges of insulators other than silica lay 0.5 eV too low on silicon, on average, and 0.5 eV too high on germanium. Barriers for holes were 0.7 eV too high on average, and Al₂O₃'s and HfO₂'s on silicon 0.9 to 2.3 eV too high. Nine of the alloy channels weren't compared, SiGe among them. The channel's gap, which the barrier for electrons subtracts, is unchecked, as are the density, the permittivity and the bonds.", "properties": {}}, "caveats": ["The potential feels no long-range field, and it sets where the ions near the interface end up, and so the interface's dipole. Melting eight pairs again in r²SCAN moved their mean barriers by up to 0.7 eV, and the standard errors leave that out.", "A stack has a gap if r²SCAN gives it over 0.3 eV at its one k-point. The others are averaged in, and the mean is unsound if they are the majority.", "By our own rule, a cell is partly crystallised if its cations' strongest Bragg peak is over half a perfect crystal's. Glassy ones have 0.15 to 0.4 of it, and some lie between.", "The hybrid's gaps of these glasses can miss those of real films by about 2 eV either way. Silica's is 9.9 eV against a measured 8.9 (Afanas'ev and Stesmans, 2000)."], "this_stack": {"electron_barrier_ev": null, "hole_barrier_ev": null, "r2scan_gap_at_one_k_point_ev": 0.124}, "mean_of_all_stacks": {"electron_barrier_ev": null, "hole_barrier_ev": null, "percent_with_a_gap": 40.0}, "partly_crystallised": false, "strongest_bragg_peak_of_the_cations": 0.244, "mean_atom_of_the_channel_faces": {"bonds_to_insulator_anions": 2.188, "bonds_to_insulator_cations": 0.062, "bonds_along_the_face": 0.0, "share_with_under_four_bonds": 0.0}, "largest_force_left_ev_angstrom": 0.097, "quench_ps": 14.4, "structure_from_learned_potential": {"lattice_angstrom": [[11.361, 0.0, 0.0], [0.0, 11.361, 0.0], [0.0, 0.0, 33.132]], "sites_fractional": [["Ge", 0.0287, 0.0266, 0.4266], ["Ge", 0.2261, 0.2419, 0.4319], ["Ge", 0.9815, 0.4713, 0.4205], ["Ge", 0.2704, 0.7835, 0.4276], ["Ge", 0.4939, 0.9854, 0.4342], ["Ge", 0.7714, 0.2677, 0.4268], ["Ge", 0.5212, 0.5295, 0.4325], ["Ge", 0.7467, 0.7294, 0.4308], ["Ge", 0.1248, 0.3643, 0.3814], ["Ge", 0.3804, 0.1338, 0.3916], ["Ge", 0.1283, 0.8814, 0.3836], ["Ge", 0.3753, 0.6294, 0.3883], ["Ge", 0.6204, 0.3779, 0.3886], ["Ge", 0.8837, 0.131, 0.3838], ["Ge", 0.6346, 0.878, 0.3897], ["Ge", 0.8785, 0.6252, 0.3839], ["Ge", 0.0001, 0.2489, 0.3392], ["Ge", 0.2575, 0.0086, 0.3443], ["Ge", 0.0024, 0.753, 0.3432], ["Ge", 0.2522, 0.5017, 0.3446], ["Ge", 0.5005, 0.2515, 0.3451], ["Ge", 0.7535, 0.0021, 0.3447], ["Ge", 0.504, 0.7534, 0.3451], ["Ge", 0.7479, 0.4997, 0.3437], ["Ge", 0.125, 0.125, 0.3], ["Ge", 0.375, 0.375, 0.3], ["Ge", 0.125, 0.625, 0.3], ["Ge", 0.375, 0.875, 0.3], ["Ge", 0.625, 0.125, 0.3], ["Ge", 0.875, 0.375, 0.3], ["Ge", 0.625, 0.625, 0.3], ["Ge", 0.875, 0.875, 0.3], ["Ge", 0.0, 0.0, 0.2572], ["Ge", 0.25, 0.25, 0.2572], ["Ge", 0.0, 0.5, 0.2572], ["Ge", 0.25, 0.75, 0.2572], ["Ge", 0.5, 0.0, 0.2572], ["Ge", 0.75, 0.25, 0.2572], ["Ge", 0.5, 0.5, 0.2572], ["Ge", 0.75, 0.75, 0.2572], ["Ge", 0.125, 0.375, 0.2143], ["Ge", 0.375, 0.125, 0.2143], ["Ge", 0.125, 0.875, 0.2143], ["Ge", 0.375, 0.625, 0.2143], ["Ge", 0.625, 0.375, 0.2143], ["Ge", 0.875, 0.125, 0.2143], ["Ge", 0.625, 0.875, 0.2143], ["Ge", 0.875, 0.625, 0.2143], ["Ge", 0.0, 0.25, 0.1714], ["Ge", 0.25, 0.0, 0.1714], ["Ge", 0.0, 0.75, 0.1714], ["Ge", 0.25, 0.5, 0.1714], ["Ge", 0.5, 0.25, 0.1714], ["Ge", 0.75, 0.0, 0.1714], ["Ge", 0.5, 0.75, 0.1714], ["Ge", 0.75, 0.5, 0.1714], ["Ge", 0.125, 0.125, 0.1286], ["Ge", 0.375, 0.375, 0.1286], ["Ge", 0.125, 0.625, 0.1286], ["Ge", 0.375, 0.875, 0.1286], ["Ge", 0.625, 0.125, 0.1286], ["Ge", 0.875, 0.375, 0.1286], ["Ge", 0.625, 0.625, 0.1286], ["Ge", 0.875, 0.875, 0.1286], ["Ge", 0.9979, 0.0058, 0.086], ["Ge", 0.2434, 0.2529, 0.082], ["Ge", 0.9987, 0.5009, 0.0801], ["Ge", 0.2464, 0.7496, 0.085], ["Ge", 0.5008, 0.0025, 0.0848], ["Ge", 0.7503, 0.2524, 0.0825], ["Ge", 0.5054, 0.4969, 0.0866], ["Ge", 0.749, 0.7455, 0.0831], ["Ge", 0.1217, 0.377, 0.032], ["Ge", 0.3676, 0.1182, 0.0407], ["Ge", 0.1188, 0.8797, 0.0443], ["Ge", 0.3711, 0.6141, 0.0461], ["Ge", 0.6421, 0.3975, 0.04], ["Ge", 0.8825, 0.1285, 0.0396], ["Ge", 0.626, 0.8792, 0.0416], ["Ge", 0.862, 0.6145, 0.0349], ["Ge", 0.0214, 0.2213, 0.9875], ["Ge", 0.2307, 0.0022, 0.9939], ["Ge", 0.9775, 0.7733, 0.0013], ["Ge", 0.2755, 0.4955, 0.9903], ["Ge", 0.4784, 0.284, 0.0103], ["Ge", 0.7754, 0.9844, 0.9977], ["Ge", 0.4737, 0.76, 0.0068], ["Ge", 0.7715, 0.4827, 0.9692], ["O", 0.3929, 0.8698, 0.443], ["O", 0.1547, 0.1388, 0.9939], ["O", 0.7743, 0.4206, 0.6914], ["Sn", 0.5261, 0.4573, 0.6171], ["Sn", 0.8718, 0.6678, 0.5222], ["O", 0.2916, 0.5655, 0.85], ["Sn", 0.4409, 0.0181, 0.721], ["O", 0.8792, 0.0948, 0.7819], ["O", 0.1432, 0.259, 0.6291], ["O", 0.2594, 0.2346, 0.6948], ["Sn", 0.5871, 0.6901, 0.7889], ["Sn", 0.4098, 0.4264, 0.8361], ["Sn", 0.7408, 0.9983, 0.7645], ["O", 0.7834, 0.5228, 0.5206], ["O", 0.8705, 0.2933, 0.5467], ["O", 0.1812, 0.7307, 0.5891], ["Sn", 0.2318, 0.764, 0.9428], ["O", 0.0448, 0.7683, 0.6579], ["O", 0.5474, 0.2307, 0.9655], ["O", 0.4607, 0.7917, 0.822], ["O", 0.9601, 0.7925, 0.7493], ["O", 0.0623, 0.1391, 0.5501], ["O", 0.3308, 0.8164, 0.9901], ["O", 0.9023, 0.2233, 0.6268], ["Sn", 0.4991, 0.3499, 0.9204], ["O", 0.5404, 0.0399, 0.5705], ["O", 0.3874, 0.7296, 0.5292], ["O", 0.7898, 0.3983, 0.8692], ["O", 0.1385, 0.9786, 0.6144], ["O", 0.8035, 0.0509, 0.5372], ["O", 0.8576, 0.2174, 0.7063], ["O", 0.0725, 0.7238, 0.9636], ["O", 0.8746, 0.7467, 0.5775], ["O", 0.3083, 0.1184, 0.598], ["O", 0.7346, 0.0639, 0.955], ["O", 0.0987, 0.0587, 0.7797], ["Sn", 0.7607, 0.267, 0.6553], ["O", 0.3594, 0.332, 0.8843], ["Sn", 0.7201, 0.3872, 0.5499], ["O", 0.2083, 0.9531, 0.9401], ["O", 0.8499, 0.9748, 0.7156], ["O", 0.6358, 0.4526, 0.9413], ["O", 0.6083, 0.0083, 0.726], ["O", 0.2505, 0.5456, 0.5181], ["O", 0.181, 0.7629, 0.469], ["O", 0.3958, 0.1078, 0.9233], ["O", 0.3887, 0.5593, 0.596], ["Sn", 0.7061, 0.2319, 0.8442], ["Sn", 0.4784, 0.1475, 0.6164], ["O", 0.1563, 0.634, 0.7297], ["Sn", 0.2111, 0.1019, 0.6533], ["O", 0.8727, 0.1818, 0.8605], ["O", 0.3143, 0.36, 0.792], ["O", 0.0435, 0.4259, 0.6878], ["O", 0.5433, 0.3329, 0.728], ["Sn", 0.6274, 0.4227, 0.7696], ["Sn", 0.065, 0.6021, 0.6796], ["O", 0.1009, 0.4037, 0.5617], ["Sn", 0.0326, 0.8377, 0.6002], ["O", 0.8911, 0.6328, 0.6889], ["O", 0.6974, 0.389, 0.6124], ["O", 0.0222, 0.2772, 0.4792], ["Sn", 0.9207, 0.1554, 0.5067], ["Sn", 0.4602, 0.8765, 0.5577], ["O", 0.6081, 0.2141, 0.8932], ["O", 0.6271, 0.6385, 0.445], ["Sn", 0.2156, 0.3835, 0.6643], ["Sn", 0.9316, 0.3226, 0.9033], ["O", 0.3273, 0.4543, 0.7031], ["O", 0.0451, 0.4529, 0.9157], ["O", 0.3743, 0.7938, 0.9026], ["Sn", 0.1878, 0.7208, 0.5265], ["O", 0.5286, 0.4826, 0.8778], ["Sn", 0.9162, 0.3744, 0.7299], ["Sn", 0.1961, 0.025, 0.5588], ["O", 0.5949, 0.9508, 0.8881], ["O", 0.4073, 0.0544, 0.8352], ["O", 0.1901, 0.5499, 0.6413], ["O", 0.809, 0.588, 0.9305], ["O", 0.018, 0.2016, 0.9345], ["Sn", 0.2646, 0.041, 0.7975], ["O", 0.2195, 0.7334, 0.7922], ["O", 0.0655, 0.5209, 0.4605], ["Sn", 0.5479, 0.9494, 0.8317], ["Sn", 0.2747, 0.0469, 0.8886], ["O", 0.1601, 0.7255, 0.8868], ["O", 0.2607, 0.3209, 0.4752], ["O", 0.578, 0.3226, 0.8169], ["Sn", 0.1262, 0.4109, 0.5029], ["O", 0.7555, 0.1999, 0.4751], ["O", 0.9528, 0.5211, 0.7642], ["O", 0.9556, 0.013, 0.472], ["Sn", 0.0156, 0.1853, 0.8181], ["O", 0.5512, 0.0101, 0.4834], ["O", 0.6021, 0.2608, 0.5418], ["Sn", 0.3, 0.7527, 0.8476], ["O", 0.5009, 0.5336, 0.7944], ["Sn", 0.4219, 0.5556, 0.5315], ["O", 0.3928, 0.0547, 0.6652], ["Sn", 0.7165, 0.5929, 0.6863], ["O", 0.8479, 0.4017, 0.4355], ["Sn", 0.7428, 0.833, 0.6069], ["O", 0.1783, 0.1424, 0.8468], ["O", 0.416, 0.8281, 0.6119], ["O", 0.3232, 0.9195, 0.7515], ["O", 0.6576, 0.081, 0.8124], ["O", 0.8853, 0.9123, 0.631], ["Sn", 0.8858, 0.4788, 0.8204], ["O", 0.5717, 0.5806, 0.6551], ["O", 0.1635, 0.0996, 0.439], ["Sn", 0.9847, 0.1013, 0.7305], ["O", 0.3922, 0.3876, 0.9761], ["Sn", 0.6468, 0.104, 0.5221], ["O", 0.8161, 0.7651, 0.4768], ["O", 0.2568, 0.5763, 0.9437], ["O", 0.5348, 0.9243, 0.9633], ["O", 0.2328, 0.9197, 0.8455], ["Sn", 0.5707, 0.0762, 0.9335], ["O", 0.3733, 0.1409, 0.7576], ["O", 0.7315, 0.7691, 0.6652], ["O", 0.8793, 0.8788, 0.9791], ["O", 0.2964, 0.7651, 0.6799], ["O", 0.7946, 0.3613, 0.7808], ["O", 0.4839, 0.7303, 0.7411], ["O", 0.6325, 0.154, 0.6452], ["O", 0.568, 0.4918, 0.5584], ["O", 0.4749, 0.4837, 0.4797], ["Sn", 0.5459, 0.7999, 0.921], ["O", 0.733, 0.5789, 0.8249], ["O", 0.4287, 0.3165, 0.6265], ["O", 0.0885, 0.882, 0.5429], ["O", 0.6309, 0.8147, 0.5629], ["Sn", 0.8992, 0.8218, 0.6908], ["O", 0.0353, 0.6351, 0.5287], ["O", 0.6283, 0.7172, 0.8782], ["Sn", 0.0123, 0.2769, 0.5866], ["Sn", 0.1429, 0.5503, 0.8838], ["O", 0.0085, 0.3546, 0.841], ["O", 0.6671, 0.8557, 0.7946], ["Sn", 0.6875, 0.5554, 0.8876], ["O", 0.5361, 0.6831, 0.9655], ["O", 0.8575, 0.3555, 0.959], ["Sn", 0.3696, 0.3161, 0.7381], ["O", 0.0268, 0.2625, 0.7592], ["O", 0.6814, 0.5855, 0.7457], ["O", 0.0201, 0.5998, 0.8343], ["Sn", 0.3145, 0.6931, 0.6269], ["Sn", 0.3122, 0.7372, 0.7377], ["O", 0.0921, 0.0358, 0.6909], ["Sn", 0.0518, 0.6708, 0.778], ["O", 0.3264, 0.956, 0.5288]]}, "structure_after_r2scan": {"lattice_angstrom": [[11.361, 0.0, 0.0], [0.0, 11.361, 0.0], [0.0, 0.0, 33.132]], "sites_fractional": [["Ge", 0.0274, 0.0257, 0.4277], ["Ge", 0.2273, 0.239, 0.4336], ["Ge", 0.9699, 0.4732, 0.4284], ["Ge", 0.2688, 0.7792, 0.4284], ["Ge", 0.4897, 0.981, 0.4346], ["Ge", 0.7667, 0.2606, 0.4277], ["Ge", 0.5224, 0.5244, 0.4328], ["Ge", 0.7483, 0.7209, 0.4332], ["Ge", 0.1224, 0.3724, 0.3871], ["Ge", 0.3794, 0.132, 0.3919], ["Ge", 0.1256, 0.8786, 0.385], ["Ge", 0.3774, 0.6281, 0.3888], ["Ge", 0.6191, 0.3735, 0.3884], ["Ge", 0.8832, 0.1289, 0.3843], ["Ge", 0.6359, 0.8743, 0.3916], ["Ge", 0.8782, 0.6221, 0.3848], ["Ge", 0.0023, 0.2531, 0.3421], ["Ge", 0.2553, 0.006, 0.3453], ["Ge", 0.0014, 0.7509, 0.3435], ["Ge", 0.251, 0.5019, 0.3455], ["Ge", 0.4985, 0.2494, 0.3446], ["Ge", 0.7522, 0.0001, 0.3451], ["Ge", 0.505, 0.7527, 0.346], ["Ge", 0.7475, 0.4972, 0.3444], ["Ge", 0.125, 0.125, 0.3], ["Ge", 0.375, 0.375, 0.3], ["Ge", 0.125, 0.625, 0.3], ["Ge", 0.375, 0.875, 0.3], ["Ge", 0.625, 0.125, 0.3], ["Ge", 0.875, 0.375, 0.3], ["Ge", 0.625, 0.625, 0.3], ["Ge", 0.875, 0.875, 0.3], ["Ge", 0.0, 0.0, 0.2572], ["Ge", 0.25, 0.25, 0.2572], ["Ge", 0.0, 0.5, 0.2572], ["Ge", 0.25, 0.75, 0.2572], ["Ge", 0.5, 0.0, 0.2572], ["Ge", 0.75, 0.25, 0.2572], ["Ge", 0.5, 0.5, 0.2572], ["Ge", 0.75, 0.75, 0.2572], ["Ge", 0.125, 0.375, 0.2143], ["Ge", 0.375, 0.125, 0.2143], ["Ge", 0.125, 0.875, 0.2143], ["Ge", 0.375, 0.625, 0.2143], ["Ge", 0.625, 0.375, 0.2143], ["Ge", 0.875, 0.125, 0.2143], ["Ge", 0.625, 0.875, 0.2143], ["Ge", 0.875, 0.625, 0.2143], ["Ge", 0.0, 0.25, 0.1714], ["Ge", 0.25, 0.0, 0.1714], ["Ge", 0.0, 0.75, 0.1714], ["Ge", 0.25, 0.5, 0.1714], ["Ge", 0.5, 0.25, 0.1714], ["Ge", 0.75, 0.0, 0.1714], ["Ge", 0.5, 0.75, 0.1714], ["Ge", 0.75, 0.5, 0.1714], ["Ge", 0.125, 0.125, 0.1286], ["Ge", 0.375, 0.375, 0.1286], ["Ge", 0.125, 0.625, 0.1286], ["Ge", 0.375, 0.875, 0.1286], ["Ge", 0.625, 0.125, 0.1286], ["Ge", 0.875, 0.375, 0.1286], ["Ge", 0.625, 0.625, 0.1286], ["Ge", 0.875, 0.875, 0.1286], ["Ge", 0.9974, 0.0052, 0.0865], ["Ge", 0.2439, 0.2499, 0.0828], ["Ge", 0.9985, 0.4999, 0.0811], ["Ge", 0.2475, 0.7478, 0.0861], ["Ge", 0.5017, 0.001, 0.0861], ["Ge", 0.7504, 0.2514, 0.0835], ["Ge", 0.5058, 0.4967, 0.0867], ["Ge", 0.7511, 0.7418, 0.0843], ["Ge", 0.1219, 0.3741, 0.0334], ["Ge", 0.3625, 0.1081, 0.0418], ["Ge", 0.1171, 0.8748, 0.0458], ["Ge", 0.3767, 0.6196, 0.0463], ["Ge", 0.6354, 0.3879, 0.0397], ["Ge", 0.8788, 0.1259, 0.0399], ["Ge", 0.6265, 0.875, 0.0442], ["Ge", 0.8596, 0.6095, 0.0353], ["Ge", 0.0241, 0.2147, 0.991], ["Ge", 0.2276, 0.9898, 0.9951], ["Ge", 0.9739, 0.7691, 0.0048], ["Ge", 0.2781, 0.4912, 0.9952], ["Ge", 0.4721, 0.2719, 0.013], ["Ge", 0.7713, 0.9786, 0.0003], ["Ge", 0.4741, 0.7693, 0.0058], ["Ge", 0.7578, 0.4714, 0.9739], ["O", 0.3813, 0.8744, 0.4456], ["O", 0.1558, 0.1301, 0.9953], ["O", 0.7672, 0.4037, 0.6935], ["Sn", 0.5195, 0.4397, 0.6181], ["Sn", 0.8969, 0.6387, 0.5202], ["O", 0.2807, 0.5464, 0.852], ["Sn", 0.4282, 0.9932, 0.7214], ["O", 0.8695, 0.0753, 0.7847], ["O", 0.1352, 0.2428, 0.6307], ["O", 0.2533, 0.2169, 0.6957], ["Sn", 0.5797, 0.6718, 0.792], ["Sn", 0.4016, 0.408, 0.8385], ["Sn", 0.7318, 0.9786, 0.766], ["O", 0.7849, 0.5138, 0.5291], ["O", 0.8644, 0.2781, 0.5492], ["O", 0.2019, 0.7393, 0.5913], ["Sn", 0.223, 0.7493, 0.9452], ["O", 0.0402, 0.7474, 0.6562], ["O", 0.535, 0.214, 0.9677], ["O", 0.4515, 0.7741, 0.8252], ["O", 0.9497, 0.7771, 0.7494], ["O", 0.0576, 0.1314, 0.5505], ["O", 0.3217, 0.8129, 0.9915], ["O", 0.8954, 0.2119, 0.6299], ["Sn", 0.4901, 0.3351, 0.9233], ["O", 0.5291, 0.0291, 0.5711], ["O", 0.3974, 0.7107, 0.5294], ["O", 0.782, 0.3844, 0.8724], ["O", 0.1234, 0.9652, 0.616], ["O", 0.799, 0.0414, 0.5381], ["O", 0.8496, 0.1995, 0.7085], ["O", 0.065, 0.7148, 0.9666], ["O", 0.8686, 0.7266, 0.5763], ["O", 0.2988, 0.1041, 0.5982], ["O", 0.7228, 0.0483, 0.9563], ["O", 0.0877, 0.04, 0.7826], ["Sn", 0.7509, 0.2496, 0.6578], ["O", 0.3527, 0.3136, 0.8869], ["Sn", 0.7152, 0.3731, 0.5518], ["O", 0.197, 0.9403, 0.9411], ["O", 0.8416, 0.9565, 0.7171], ["O", 0.6256, 0.4366, 0.9435], ["O", 0.5952, 0.99, 0.7293], ["O", 0.2465, 0.5343, 0.5197], ["O", 0.1838, 0.7419, 0.47], ["O", 0.3851, 0.089, 0.9254], ["O", 0.3842, 0.5413, 0.5968], ["Sn", 0.697, 0.2129, 0.8465], ["Sn", 0.4678, 0.1313, 0.618], ["O", 0.1462, 0.6212, 0.7298], ["Sn", 0.1992, 0.084, 0.6548], ["O", 0.8638, 0.1676, 0.8635], ["O", 0.3076, 0.3375, 0.7949], ["O", 0.041, 0.4082, 0.6891], ["O", 0.5341, 0.3116, 0.731], ["Sn", 0.6189, 0.4055, 0.7711], ["Sn", 0.0592, 0.5836, 0.679], ["O", 0.0882, 0.3949, 0.5653], ["Sn", 0.028, 0.8099, 0.5976], ["O", 0.8859, 0.6152, 0.69], ["O", 0.6899, 0.371, 0.6142], ["O", 0.0158, 0.2748, 0.4817], ["Sn", 0.915, 0.1473, 0.5073], ["Sn", 0.4638, 0.8579, 0.56], ["O", 0.5989, 0.1984, 0.8955], ["O", 0.6286, 0.6305, 0.4473], ["Sn", 0.2154, 0.3671, 0.6649], ["Sn", 0.9205, 0.3114, 0.9074], ["O", 0.3179, 0.4365, 0.7071], ["O", 0.0336, 0.4445, 0.9179], ["O", 0.3643, 0.7765, 0.9043], ["Sn", 0.205, 0.7276, 0.5287], ["O", 0.5182, 0.4679, 0.8803], ["Sn", 0.9114, 0.3572, 0.7308], ["Sn", 0.1854, 0.0115, 0.5612], ["O", 0.5821, 0.9353, 0.8893], ["O", 0.3962, 0.0385, 0.8369], ["O", 0.1918, 0.5354, 0.643], ["O", 0.7948, 0.5758, 0.9346], ["O", 0.0124, 0.194, 0.9379], ["Sn", 0.2541, 0.0225, 0.799], ["O", 0.2091, 0.7121, 0.7942], ["O", 0.0139, 0.5232, 0.4773], ["Sn", 0.5371, 0.9342, 0.8324], ["Sn", 0.2634, 0.0306, 0.8903], ["O", 0.1508, 0.708, 0.8891], ["O", 0.2547, 0.3168, 0.4784], ["O", 0.5717, 0.3074, 0.8194], ["Sn", 0.1212, 0.4019, 0.5072], ["O", 0.752, 0.1908, 0.4758], ["O", 0.9458, 0.5028, 0.7658], ["O", 0.9545, 0.0072, 0.4731], ["Sn", 0.0053, 0.1698, 0.8206], ["O", 0.5394, 0.0087, 0.4845], ["O", 0.5974, 0.2477, 0.5426], ["Sn", 0.2892, 0.7356, 0.8493], ["O", 0.4922, 0.5155, 0.7968], ["Sn", 0.4183, 0.5362, 0.5314], ["O", 0.3806, 0.0342, 0.6655], ["Sn", 0.7095, 0.5769, 0.688], ["O", 0.8375, 0.3966, 0.4374], ["Sn", 0.7399, 0.8135, 0.6052], ["O", 0.167, 0.1266, 0.8495], ["O", 0.4429, 0.7987, 0.6148], ["O", 0.3103, 0.8985, 0.7537], ["O", 0.649, 0.0643, 0.8142], ["O", 0.8814, 0.8923, 0.6305], ["Sn", 0.8754, 0.4614, 0.8215], ["O", 0.5601, 0.5546, 0.6594], ["O", 0.1594, 0.1004, 0.4412], ["Sn", 0.9742, 0.0822, 0.7332], ["O", 0.3867, 0.3767, 0.9796], ["Sn", 0.6416, 0.0911, 0.5235], ["O", 0.8308, 0.7412, 0.4778], ["O", 0.2539, 0.5669, 0.9487], ["O", 0.5216, 0.9055, 0.9641], ["O", 0.2227, 0.9028, 0.8473], ["Sn", 0.5593, 0.0603, 0.9352], ["O", 0.3618, 0.1187, 0.7583], ["O", 0.7248, 0.749, 0.6642], ["O", 0.8757, 0.8735, 0.9826], ["O", 0.2994, 0.7524, 0.682], ["O", 0.7864, 0.3445, 0.7823], ["O", 0.4748, 0.7122, 0.7448], ["O", 0.6191, 0.1404, 0.6485], ["O", 0.5623, 0.474, 0.5594], ["O", 0.4759, 0.4708, 0.4793], ["Sn", 0.5366, 0.7827, 0.9204], ["O", 0.7248, 0.5613, 0.8269], ["O", 0.4175, 0.3017, 0.6286], ["O", 0.081, 0.8755, 0.5429], ["O", 0.6356, 0.8154, 0.5583], ["Sn", 0.8935, 0.8063, 0.6892], ["O", 0.0516, 0.6481, 0.5441], ["O", 0.6221, 0.6986, 0.8791], ["Sn", 0.0043, 0.2621, 0.5888], ["Sn", 0.1265, 0.5355, 0.8822], ["O", 0.9992, 0.3405, 0.8431], ["O", 0.659, 0.8375, 0.797], ["Sn", 0.6793, 0.5374, 0.8904], ["O", 0.5317, 0.675, 0.9674], ["O", 0.8471, 0.346, 0.9629], ["Sn", 0.3603, 0.2951, 0.7404], ["O", 0.0183, 0.245, 0.7617], ["O", 0.6724, 0.5688, 0.7475], ["O", 0.0073, 0.5856, 0.8353], ["Sn", 0.3225, 0.6783, 0.6295], ["Sn", 0.3036, 0.7169, 0.7397], ["O", 0.0862, 0.019, 0.6945], ["Sn", 0.0403, 0.6557, 0.778], ["O", 0.3102, 0.9141, 0.5357]]}, "definitions": "The barrier for holes is the channel's valence edge less the insulator's, and that for electrons is the insulator's conduction edge less the channel's. By our own rule, the glass's valence edge passes over one filled level for every 20 anions, which in oxides usually puts it 0.2 to 0.7 eV under the highest, and with nitrogen can put it further. Its conduction edge passes over up to as many empty levels that are spread over fewer than ten atoms.", "notes_on_the_results": {"why_null": "Most of this design's stacks have no gap, so charge can cross their interfaces and pin the line-up. The mean barriers are left null, as are those of each stack with no gap."}, "run_times": ["r²SCAN and HSE06 on the channel's crystal in our DFT code (8 atoms): 44 s on 16 vCPUs (Intel Xeon).", "melt, quench and vibrations of the glass with PET-MAD, 6 runs (111 atoms): 838 to 2,584 s each on 4 vCPUs (AMD EPYC, Intel Xeon).", "r²SCAN relaxation of the glass in our DFT code, 6 runs (111 atoms): 96 to 337 s each on 16 vCPUs (AMD EPYC).", "levels of the glass in our DFT code, once with HSE06 and twice with dielectric-dependent PBE0, 6 runs (111 atoms): 281 to 1,157 s each on 16 vCPUs (AMD EPYC, Intel Xeon).", "melt and quench of the insulator on the channel with PET-MAD, 10 runs (239 atoms): 594 to 1,712 s each on 16 vCPUs (AMD EPYC, Intel Xeon).", "r²SCAN relaxation of the stack in our DFT code, 10 runs (239 atoms): 266 to 668 s each on 16 vCPUs (AMD EPYC, Intel Xeon)."]}